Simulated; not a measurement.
{"formula": "LiMg2TcN4", "space_group": "Pmn2_1", "property": "electric field gradients and quadrupole couplings", "method": {"name": "r²SCAN", "program": "dft", "known_error": "In our tests on 74 crystals, 83 quadrupole couplings of various elements lay typically 10% from the measured ones, and within 25% four times in five, though small ones can be far off."}, "notes": ["The gradients are for atoms at rest. Vzz is the tensor's principal value of largest size. A coupling is the size of eQVzz/h, for the isotope's tabulated quadrupole moment Q (Stone, IAEA, INDC(NDS)-0833, 2021). A site's number counts its element's sites in the structure's order.", "The remaining notes are on the crystal's structure and ground state.", "The gap in r²SCAN is typically 20 to 30% too narrow, by our tests."], "caution": "Some of these results are doubtful; see the notes after them.", "structure": {"cell": {"a": 6.761, "b": 5.672, "c": 5.216}, "sites": [["Li", "2a", 0, 0.158, 0], ["Mg", "4b", 0.2468, 0.3242, 0.4978], ["Tc", "2a", 0, 0.8261, 0.489], ["N", "2a", 0, 0.129, 0.5933], ["N", "2a", 0, 0.8184, 0.1459], ["N", "4b", 0.2206, 0.6778, 0.5984]], "relaxed_in": "r²SCAN", "starting_structure": "a calculated one from the Alexandria database"}, "values": {"sites": {"Li": {"Vzz_1e21_V_per_m2": 0.05, "asymmetry": 0.76, "isotope": "7Li", "quadrupole_coupling_size_MHz": 0.049, "highest_NQR_line_MHz": 0.027}, "Mg": {"Vzz_1e21_V_per_m2": 0.58, "asymmetry": 0.31, "isotope": "25Mg", "quadrupole_coupling_size_MHz": 2.81, "highest_NQR_line_MHz": 0.829}, "Tc": {"Vzz_1e21_V_per_m2": 2.91, "asymmetry": 0.91, "isotope": "99Tc", "quadrupole_coupling_size_MHz": 9.07, "highest_NQR_line_MHz": 1.41}, "N1": {"Vzz_1e21_V_per_m2": 0.84, "asymmetry": 0.3, "Vzz_axis": "towards a neighbouring Tc", "isotope": "14N", "quadrupole_coupling_size_MHz": 0.414, "highest_NQR_line_MHz": 0.341}, "N2": {"Vzz_1e21_V_per_m2": 0.88, "asymmetry": 0.58, "Vzz_axis": "along c (towards a neighbouring Tc)", "isotope": "14N", "quadrupole_coupling_size_MHz": 0.436, "highest_NQR_line_MHz": 0.39}, "N3": {"Vzz_1e21_V_per_m2": 0.74, "asymmetry": 0.57, "Vzz_axis": "at 14° to its shortest bond (to Tc)", "isotope": "14N", "quadrupole_coupling_size_MHz": 0.364, "highest_NQR_line_MHz": 0.325}}}, "ground_state": {"method": "r²SCAN", "program": "dft", "energy_above_hull_meV_per_atom": 0, "magnetic_order": "none"}, "notes_on_the_results": {"notes": ["By Löwdin's projections, N1's p orbital along the axis of Vzz holds 1.40 electrons, and the two across it 1.54 each on average; N2's p orbital along the axis of Vzz holds 1.39 electrons, and the two across it 1.54 each on average; N3's p orbital along the axis of Vzz holds 1.40 electrons, and the two across it 1.53 each on average. These counts move charge from anions to cations, so they compare only between sites with like neighbours, and to about 0.03 electron. In our tests an imbalance of under 0.2 electron followed the gradient poorly.", "Where the asymmetry is near 1, Vzz's sign and axis say little."]}, "run_times": {"this_property": ["r²SCAN single point with electric field gradients (16 atoms, 200 k-points): 37 s on 4 vCPUs (Intel Xeon).", "r²SCAN single point (16 atoms, 200 k-points): 47 s on 4 vCPUs (Intel Xeon).", "Together these used 5.6 vCPU-minutes."]}}